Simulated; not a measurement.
{"property": "adsorption energy", "adsorbate": "SiH3Cl", "adsorbate_name": "chlorosilane", "adsorbate_formula": "H3ClSi", "surface": "bare Cu(111)", "series": ["Adsorption of the chlorosilanes on bare Cu(111), changing the number of Cl", "Adsorption of SiH3Cl on the close-packed faces of bare metals, changing the metal", "Adsorption of SiH3Cl on the metals, nitrides and oxides that meet in selective deposition, changing the surface"], "definition": "The energy of the slab with one adsorbate, less those of the relaxed clean slab and the free adsorbate, so that a negative one means binding. It has no zero-point, thermal or spin–orbit term.", "method": "Plane-wave PAW DFT, with a dipole correction and Gaussian smearing of 0.2 eV, extrapolated to none. r²SCAN+rVV10 relaxed the slabs at a cutoff of 570 eV with a shifted 2×2 mesh, and their energies are single points with a shifted 4×4 mesh. rev-vdW-DF2, vdW-DF2 and RPBE each relaxed the lowest structure and its references again, with no search of its own (so a looser form may be lower in it) and with the slab scaled to its own lattice, at 510 eV (570 for vdW-DF2). The free adsorbate is in a box, at Γ with 0.01 eV of smearing. The DFT code's cutoffs are the middle of a smooth edge, and its single points have its search for lower electronic states. The slab's runs have no spin.", "slab": "The slab was cut from the bulk crystal, with 4 atomic layers. The lowest 2 are held at the bulk's places. Its cell has 64 Cu, and one adsorbate on one side, which is 1.14 per nm².", "search": "The learned potential PET-MAD with D3 and another learned potential proposed poses from 208 starts and 48 further moves. DFT took a few steps in 10 trials, and went on to relax 4. The search was for the whole molecule, and didn't look for its reactions, whose products may lie much lower. Starts were put in contact, so a barrier may lie between the gas and a structure here.", "known_errors": "Against 16 measured energies of NH₃ and small organic molecules on Cu, Ag, Au and Pt, r²SCAN+rVV10 failed our check. It missed them by 0.22 eV on average (31% of their mean), always binding too strongly, and changes between like cases by 0.22 eV (42%). The other methods' errors in the energies were 11% in rev-vdW-DF2, 34% in vdW-DF2 and 55% in RPBE (4 cases). None of those adsorbates had Cl or Si. Against the RPA on its own structures, on Cu, Ru, Mo and TiN, r²SCAN+rVV10 bound molecules more strongly by 0.42 eV on average (44%, in 38 cases), and atoms and radicals by 0.45 eV (12%, in 17). rev-vdW-DF2 did so by 21% and 13%. In 70 random cases, two searches that were at least as thorough as this one differed by over 0.05 eV in five (by up to 1.2 eV, or about 50%), and in a sixth only one of them found a minimum with the molecule whole. So a lower structure is missed in a few per cent or more. In 25 cases, 1.3 to 2 times the area moved the energy by 0.02 eV on average (1%), and 0.19 at most. On ten metallic faces two more held layers moved CO's and O's energies by 0.06 eV on average (2%), and by 0.13 at most.", "adsorption_energy_eV": {"r²SCAN+rVV10": -0.73, "rev-vdW-DF2": -0.39, "vdW-DF2": -0.21, "RPBE": 0.28}, "agreement": "The functionals disagree on the sign, which is negative only in r²SCAN+rVV10, rev-vdW-DF2 and vdW-DF2. They span 1.01 eV, or 138% of r²SCAN+rVV10's value.", "lower_product_from_another_start": {"about": "So in r²SCAN+rVV10 the whole adsorbate is at best metastable. The barrier to this wasn't calculated and may be high, and other products may lie lower.", "binding": "It is split into ClH2Si (bonded to the surface's Cu) and H (bonded to the surface's Cu). Within the adsorbate 1 Si–H bond opened.", "energy_from_the_same_zero_eV": {"r²SCAN+rVV10": -1.24, "rev-vdW-DF2": -0.83, "vdW-DF2": 0.04, "RPBE": -0.13}}, "in_r²SCAN+rVV10": {"geometry": {"about": "A bond here is a distance within 0.4 Å of the sum of two covalent radii, or 0.3 Å with H.", "binding": "Its Si is bonded to 2 Cu of the surface; 2 of its H are each bonded to 1 Cu of the surface.", "bonds_to_the_surface": {"adsorbate Si (which had bonds to 1 Cl and 3 H) to surface Cu": {"ang": [2.31, 2.31], "bond_index_ICOBI": [0.25, 0.25]}, "adsorbate H (which had bonds to 1 Si) to surface Cu": {"ang": [1.61, 1.61], "bond_index_ICOBI": [0.12, 0.12]}}, "height_of_its_lowest_Si_over_the_outermost_Cu_ang": 1.96, "its_most_changed_bonds_free_and_adsorbed_ang": {"Si–H": [[1.477, 1.697], [1.477, 1.697], [1.477, 1.478]], "Si–Cl": [[2.053, 2.107]]}, "largest_move_in_the_slab_but_for_H_ang": {"Cu": 0.08}, "shortest_distance_to_its_periodic_images_ang": 6.74}, "parts_of_the_energy_eV": {"straining_the_slab": 0.06, "straining_the_adsorbate": 1.61, "joining_the_two_in_those_shapes": -2.4}, "rVV10's_term_within_the_whole_eV": -0.35, "bader_charges_e": {"net_on_the_adsorbate's_atoms": -0.18, "at_its_closest_bonds_before_and_after": {"adsorbate Si (which had bonds to 1 Cl and 3 H)": [2.85, 2.25], "adsorbate H (which had bonds to 1 Si)": [-0.69, -0.5], "surface Cu": [-0.03, -0.01]}}, "dipole_of_the_free_adsorbate_debye": 1.23, "work_function_clean_and_covered_eV": [4.93, 4.74], "d_band_centre_of_the_clean_site_from_the_fermi_level_eV": {"Cu": -2.6}, "vibrations": {"about": "Harmonic and unscaled. The slab is fixed but for atoms bonded to the adsorbate (unless 6.5 or more times as heavy as their partner), so some modes are partly the slab's. The zero-point change is with all of it fixed. The adsorbed list has only modes with over 12% of their kinetic energy on the adsorbate. Modes against the surface are rough, and those under 100 cm⁻¹ aren't listed.", "free_per_cm": [2257, 2256, 2244, 952, 952, 946, 660, 660, 545], "adsorbed_per_cm": [2226, 1489, 1452, 1032, 998, 704, 684, 528, 458, 443, 301, 235, 139, 125], "change_of_zero_point_energy_on_adsorption_eV": -0.05}, "structure": {"about": "In Å, from the slab's nearest atom, with z along the outward normal.", "cell_ang": [[10.07, 0.0, 0.0], [-5.035, 8.721, 0.0], [0.0, 0.0, 23.0]], "adsorbate": ["Si 0.74 1.07 1.90", "H -0.09 1.55 3.02", "H 1.55 2.53 1.57", "H -0.12 -0.35 1.57", "Cl 2.41 0.11 2.75"], "nearest_atoms_of_the_slab": ["Cu 0.00 0.00 0.00", "Cu 1.30 2.25 0.00", "Cu -1.24 -2.17 -0.07", "Cu 2.56 4.41 -0.07", "Cu 2.59 0.00 -0.04", "Cu 1.30 -2.19 -0.08", "Cu 3.84 2.22 -0.08", "Cu -2.52 0.02 -0.07", "Cu 0.02 4.42 -0.07", "Cu -1.25 2.22 -0.07", "Cu 0.04 -1.42 -2.09", "Cu 2.55 2.93 -2.09", "Cu 3.82 -2.16 -0.07", "Cu 5.08 0.02 -0.07"]}}, "as_the_other_functionals_relaxed_it": {"rev-vdW-DF2": {"lattice_longer_by_percent": 1.3, "bond_from_its_Si_to_Cu_ang": 2.36}, "vdW-DF2": {"lattice_longer_by_percent": 5.4, "binding": "No atom of it is within bonding distance of the surface, and it has no ordinary hydrogen bond.", "distance_from_its_Si_to_Cu_ang": 3.91}, "RPBE": {"lattice_longer_by_percent": 3.2, "bond_from_its_Si_to_Cu_ang": 2.42}}, "orbital_levels_from_the_vacuum_eV": {"about": "An empty level within 1.2 eV of the vacuum is left out.", "r²SCAN+rVV10": {"free_adsorbate": {"highest_filled": -8.0}}}, "runs_below": "They are those on the slab with its adsorbate, and any that ran out of memory. The references' had like inputs, and are left out with their warnings. The first steps were stopped after six on purpose, which the DFT code can call a failure.", "run_times": ["relaxations with a learned potential, and not DFT (69 atoms): 14 s on one shared H100.", "search for poses with the learned potential PET-MAD-S 1.6.0 and D3 (69 atoms): 1,374 s on 16 vCPUs (AMD EPYC).", "r²SCAN+rVV10 first steps from several poses in the DFT code, 3 runs (69 atoms): 440 to 494 s each on 8 vCPUs (AMD EPYC).", "r²SCAN+rVV10 relaxation, 3 runs (69 atoms): 96 to 324 s each on 8 vCPUs (AMD EPYC).", "r²SCAN+rVV10 forces at displaced structures, for vibrations, in the DFT code (69 atoms): 2,517 s on 8 vCPUs (AMD EPYC).", "r²SCAN+rVV10 single point, 2 runs (69 atoms): 400 to 777 s each on 8 vCPUs (AMD EPYC).", "rev-vdW-DF2 relaxation, 2 runs (69 atoms): 112 to 120 s each on 8 vCPUs (AMD EPYC).", "rev-vdW-DF2 single point, 2 runs (69 atoms): 130 to 142 s each on 8 vCPUs (AMD EPYC, Intel Xeon).", "vdW-DF2 relaxation, 2 runs (69 atoms): 607 to 807 s each on 8 vCPUs (AMD EPYC).", "vdW-DF2 single point, 2 runs (69 atoms): 90 to 102 s each on 16 vCPUs (AMD EPYC).", "RPBE relaxation, 2 runs (69 atoms): 108 to 165 s each on 8 vCPUs (AMD EPYC).", "RPBE single point, 2 runs (69 atoms): 62 to 68 s each on 16 vCPUs (AMD EPYC)."]}